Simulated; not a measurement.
{"formula": "Ca2Sb2O7", "space_group": "Imma", "property": "Seebeck coefficient against doping and temperature", "of": {"carriers": "holes"}, "method": {"name": "Boltzmann equation at a constant relaxation time, on HSE06's bands with spin–orbit coupling, as our own script fitted them to its levels and r²SCAN's", "program": "The DFT code and BoltzTraP2 26.3.1"}, "notes": ["BoltzTraP2 interpolated the bands from 143 k-points that symmetry leaves distinct, and misses further points near the edges by about 2 meV.", "Each mass is that of one parabolic band with as many holes and the same conductivity or Seebeck coefficient.", "The values without an axis are for grains of all orientations side by side.", "While one sign of carrier conducts, the coefficient depends on how the relaxation time changes with energy, and not on its length. The second set of values has scattering in proportion to the density of states, which in doped crystals missed measurements by more, nearly always falling short, and sometimes had the wrong sign.", "Doping only moves the Fermi level in the static crystal's bands, which is crude at 10²¹ per cm³. Phonon drag and polarons are left out, and whether the crystal can be so doped or so heated isn't calculated.", "The remaining notes are on the crystal's structure and ground state.", "The gap in r²SCAN is typically 20 to 30% too narrow, by our tests."], "caution": "Some of these results are doubtful; see the notes after them.", "values": {"net_doping_per_cm3": [1e+18, 1e+19, 1e+20, 1e+21], "seebeck_coefficient_microvolt_per_K": {"300 K": [670, 472, 279, 113], "600 K": [758, 559, 362, 172], "900 K": [798, 600, 402, 206]}, "seebeck_coefficient_with_scattering_by_density_of_states_microvolt_per_K": {"300 K": [594, 397, 208, 69], "600 K": [697, 499, 302, 121], "900 K": [749, 551, 353, 161]}, "seebeck_coefficient_by_axis_microvolt_per_K": {"a": {"300 K": [628, 430, 235, 77], "600 K": [749, 551, 356, 188], "900 K": [820, 622, 425, 238]}, "b": {"300 K": [669, 471, 278, 107], "600 K": [745, 547, 349, 155], "900 K": [783, 585, 387, 190]}, "c": {"300 K": [677, 479, 287, 122], "600 K": [768, 570, 372, 182], "900 K": [805, 607, 409, 212]}}, "conductivity_over_relaxation_time_1e18_per_ohm_m_s": {"300 K": [0.013, 0.13, 1.2, 11], "600 K": [0.0096, 0.096, 0.95, 8.6], "900 K": [0.0074, 0.073, 0.73, 6.7]}, "conductivity_over_relaxation_time_by_axis_1e18_per_ohm_m_s": {"a": {"300 K": [0.0032, 0.032, 0.3, 1.7], "600 K": [0.0019, 0.019, 0.19, 1.5], "900 K": [0.0015, 0.015, 0.15, 1.4]}, "b": {"300 K": [0.016, 0.16, 1.5, 13], "600 K": [0.011, 0.11, 1.1, 9.8], "900 K": [0.0082, 0.082, 0.81, 7.2]}, "c": {"300 K": [0.019, 0.19, 1.8, 17], "600 K": [0.016, 0.16, 1.5, 14], "900 K": [0.012, 0.12, 1.2, 11]}}, "fermi_level_below_the_valence_band_top_eV": {"300 K": [-0.14, -0.08, -0.01, 0.08], "600 K": [-0.34, -0.22, -0.1, 0.04], "900 K": [-0.56, -0.38, -0.2, -0.01]}, "conductivity_mass_in_electron_masses": {"300 K": [2.2, 2.2, 2.3, 2.6], "600 K": [2.9, 2.9, 3.0, 3.3], "900 K": [3.8, 3.8, 3.9, 4.2]}, "seebeck_mass_in_electron_masses": {"300 K": [3.9, 3.9, 4.0, 4.2], "600 K": [3.9, 3.9, 3.9, 3.7], "900 K": [3.5, 3.5, 3.5, 3.4]}, "highest_power_factor_over_relaxation_time_1e10_W_per_m_K2_s": {"300 K": 14, "600 K": 25, "900 K": 28}, "doping_at_that_power_factor_per_cm3": {"300 K": 6e+20, "600 K": 9e+20, "900 K": 1e+21}, "seebeck_coefficient_at_that_power_factor_microvolt_per_K": {"300 K": 146, "600 K": 178, "900 K": 206}, "gap_of_these_bands_eV": 3.79}, "structure": {"cell": {"a": 7.314, "b": 10.228, "c": 7.479}, "sites": [["Ca", "4a", 0, 0, 0], ["Ca", "4c", 0.25, 0.25, 0.25], ["Sb", "4b", 0, 0, 0.5], ["Sb", "4d", 0.25, 0.25, 0.75], ["O", "4e", 0, 0.25, 0.8472], ["O", "8h", 0, 0.0938, 0.2713], ["O", "16j", 0.2086, 0.1182, 0.5634]], "relaxed_in": "r²SCAN", "starting_structure": "a calculated one from the Materials Project"}, "ground_state": {"method": "r²SCAN", "program": "dft", "energy_above_hull_meV_per_atom": 0, "magnetic_order": "none"}, "notes_on_the_results": {"notes": ["The bands are r²SCAN's, corrected by a fit to HSE06's own levels at 36 k-points. Near the edges the fit misses a point that is left out of it by about 4 meV, on average.", "The bands have a gap of 3.79 eV, against a gap of 2.74 eV in r²SCAN with spin–orbit coupling.", "Within 0.3 eV of their top, the valence bands have maxima at the zone-boundary point k = (0.5, 0, 0.5) (2 valleys), at a point near k = (0, 0.03, 0.5) (2 valleys, 0.13 eV lower), at the zone-boundary point k = (0, 0.5, 0.5) (2 valleys, 0.14 eV lower) and at the zone-boundary point k = (0, 1, 0) (one valley, 0.21 eV lower). Here k is in the reciprocal axes of the conventional cell. Valleys with a barrier of under 15 meV between them count as one.", "The highest power factor is sought among the dopings of 10¹⁷ to 10²¹ per cm³ that give the coefficient the carriers' own sign, and leave the Fermi level within 0.5 eV of the gap. At 900 K it is still rising at one of those limits.", "The remaining notes are on the crystal's structure and ground state.", "Only estimates put some other structures of this formula higher, so one may still be lower. They rest partly on a stored DFT result in the DFT code's r²SCAN+rVV10, shifted by a fit to the scale of the DFT code's r²SCAN, and partly on structures that a learned potential relaxed, and DFT didn't."], "on_the_method": {"known_error": "In our only tests with gaps over 1 eV in r²SCAN, on three oxides and TiCoSb, whose gaps reach 2.2 eV, it fell short of all 14 measured coefficients, typically by a third."}}, "run_times": {"this_property": ["r²SCAN+SOC single point with band energies, 6 runs (22 atoms, 45 k-points): from 17 s (bands at 9 k-points) to 49 s (bands at 58 k-points) on 16 vCPUs (AMD EPYC), summing to 3.2 min.", "Gaussian-process model of a hybrid's correction to the bands, 3 runs: 1 to 2 s each on 4 vCPUs (AMD EPYC), summing to 4 s.", "HSE06+SOC single point with band energies, 3 runs (22 atoms, 16 k-points, light settings): from 77 s (bands at 9 k-points) to 96 s (bands at 12 k-points) on 32 vCPUs (AMD EPYC), summing to 4.2 min.", "BoltzTraP2, band interpolation and Boltzmann transport (22 atoms, 14 bands, 143 irreducible k-points): 5 s on 4 vCPUs (AMD EPYC).", "BoltzTraP2, band interpolation and search for valleys (22 atoms, 14 bands, 143 irreducible k-points): 2 s on 4 vCPUs (AMD EPYC).", "Together these used 3.1 vCPU-hours."]}}